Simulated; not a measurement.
{"formula": "BaMnP2O7", "space_group": "P-1", "property": "shifts of the vibrations at Γ with pressure", "method": {"name": "harmonic modes at Γ, from force constants by displacements in r²SCAN+U, in cells with 2% less and more volume, with the shape and atoms relaxed, in the same magnetic order", "program": "The DFT code, with our own scripts for the modes and their slopes", "known_error": "We haven't tested a magnet's slopes against measurement, but in 14 insulators without moments, half of 62 measured slopes, all under 10 cm⁻¹ per GPa, were met within 0.4."}, "notes": ["A Grüneisen parameter is −d ln ν/d ln V, and a slope is that times the frequency over the bulk modulus, both at zero pressure and 0 K.", "In our tests, two codes' Grüneisen parameters differed by up to 0.15 for lines above 170 cm⁻¹, and mostly by up to 0.4 for those from 90 to 150, and none under 90 was compared. For a line near 90 cm⁻¹ that pressure softens fast, they were −5.9 and −4.4.", "Polar modes are taken at their transverse frequencies.", "The cell's angles change too, so the axes' changes needn't add up to the volume's.", "Wavevectors q are in the reciprocal axes of the conventional cell.", "The remaining notes are on the crystal's structure and ground state.", "In our tests on oxides of divalent Mn or Ni, the gap in r²SCAN with a U was mostly too narrow, by up to 1.8 eV.", "r²SCAN+U can choose the wrong magnetic order, or give one to a crystal that really has none."], "caution": "Some of these results are doubtful; see the notes after them.", "structure": {"cell": {"a": 5.475, "b": 7.21, "c": 7.609, "alpha": 102.42, "beta": 90.58, "gamma": 93.63}, "sites": [["Ba", "2i", 0.2224, 0.2712, 0.4342], ["Mn", "2i", 0.2057, 0.1224, 0.8971], ["P", "2i", 0.2856, 0.6766, 0.9025], ["P", "2i", 0.2871, 0.7681, 0.2929], ["O", "2i", 0.0656, 0.8899, 0.3059], ["O", "2i", 0.0944, 0.8268, 0.9013], ["O", "2i", 0.2274, 0.4945, 0.7692], ["O", "2i", 0.2667, 0.6245, 0.0988], ["O", "2i", 0.2797, 0.6483, 0.4333], ["O", "2i", 0.4577, 0.2304, 0.1074], ["O", "2i", 0.4742, 0.1089, 0.698]], "relaxed_in": "r²SCAN+U (U = 1.7 eV on Mn)", "starting_structure": "a calculated one from the Materials Project"}, "values": {"highest_mode_slope_cm-1_per_GPa": -2.0, "highest_mode_gruneisen_parameter": -0.09, "least_gruneisen_parameter_of_modes_from_50_cm-1": -2.2, "modes": [{"frequency_cm-1": 56, "symmetry": "Ag", "allowed_in": "Raman", "gruneisen_parameter": 0.6, "slope_cm-1_per_GPa": 0.7, "kinetic_energy_and_motion": "Ba 53%, O 21%, Mn 18%"}, {"frequency_cm-1": 69, "symmetry": "Au", "allowed_in": "infrared", "gruneisen_parameter": 2.0, "slope_cm-1_per_GPa": 2.6, "kinetic_energy_and_motion": "Ba 45%, O 29%, Mn 16%"}, {"frequency_cm-1": 81, "symmetry": "Ag", "allowed_in": "Raman", "gruneisen_parameter": 1.2, "slope_cm-1_per_GPa": 1.8, "kinetic_energy_and_motion": "Ba 70%"}, {"frequency_cm-1": 95, "symmetry": "Au", "allowed_in": "infrared", "gruneisen_parameter": 2.1, "slope_cm-1_per_GPa": 3.8, "kinetic_energy_and_motion": "Ba 53%, O 26%"}, {"frequency_cm-1": 97, "symmetry": "Ag", "allowed_in": "Raman", "gruneisen_parameter": -0.3, "slope_cm-1_per_GPa": -0.5, "kinetic_energy_and_motion": "Ba 50%, Mn 35%"}, {"frequency_cm-1": 102, "symmetry": "Ag", "allowed_in": "Raman", "gruneisen_parameter": 0.9, "slope_cm-1_per_GPa": 1.8, "kinetic_energy_and_motion": "Ba 61%, O 17%, Mn 15%"}, {"frequency_cm-1": 119, "symmetry": "Au", "allowed_in": "infrared", "gruneisen_parameter": -2.2, "slope_cm-1_per_GPa": -5.1, "kinetic_energy_and_motion": "O 54%, Mn 41%"}, {"frequency_cm-1": 122, "symmetry": "Ag", "allowed_in": "Raman", "gruneisen_parameter": 2.6, "slope_cm-1_per_GPa": 6.1, "kinetic_energy_and_motion": "O 53%, Ba 25%, P 19%"}, {"frequency_cm-1": 128, "symmetry": "Ag", "allowed_in": "Raman", "gruneisen_parameter": 2.1, "slope_cm-1_per_GPa": 5.0, "kinetic_energy_and_motion": "O 47%, Mn 28%"}, {"frequency_cm-1": 137, "symmetry": "Au", "allowed_in": "infrared", "gruneisen_parameter": 1.8, "slope_cm-1_per_GPa": 4.7, "kinetic_energy_and_motion": "Ba 47%, O 38%"}, {"frequency_cm-1": 142, "symmetry": "Ag", "allowed_in": "Raman", "gruneisen_parameter": 2.1, "slope_cm-1_per_GPa": 5.7, "kinetic_energy_and_motion": "O 42%, Mn 30%, P 16%"}, {"frequency_cm-1": 147, "symmetry": "Au", "allowed_in": "infrared", "gruneisen_parameter": 2.4, "slope_cm-1_per_GPa": 6.6, "kinetic_energy_and_motion": "O 57%, Ba 17%, Mn 16%; turns P₂O₇ groups"}, {"frequency_cm-1": 152, "symmetry": "Ag", "allowed_in": "Raman", "gruneisen_parameter": 0.6, "slope_cm-1_per_GPa": 1.6, "kinetic_energy_and_motion": "O 71%, P 21%"}, {"frequency_cm-1": 157, "symmetry": "Ag", "allowed_in": "Raman", "gruneisen_parameter": 1.7, "slope_cm-1_per_GPa": 5.0, "kinetic_energy_and_motion": "O 82%"}, {"frequency_cm-1": 162, "symmetry": "Au", "allowed_in": "infrared", "gruneisen_parameter": 3.0, "slope_cm-1_per_GPa": 9.2, "kinetic_energy_and_motion": "O 51%, Mn 19%, P 16%"}, {"frequency_cm-1": 169, "symmetry": "Ag", "allowed_in": "Raman", "gruneisen_parameter": 2.5, "slope_cm-1_per_GPa": 8.2, "kinetic_energy_and_motion": "O 64%, P 25%; shifts P₂O₇ groups"}, {"frequency_cm-1": 170, "symmetry": "Au", "allowed_in": "infrared", "gruneisen_parameter": 1.08, "slope_cm-1_per_GPa": 3.5, "kinetic_energy_and_motion": "O 86%; bends P₂O₇ groups"}, {"frequency_cm-1": 185, "symmetry": "Au", "allowed_in": "infrared", "gruneisen_parameter": 0.44, "slope_cm-1_per_GPa": 1.5, "kinetic_energy_and_motion": "O 59%, Mn 22%, P 16%"}, {"frequency_cm-1": 191, "symmetry": "Au", "allowed_in": "infrared", "gruneisen_parameter": 1.08, "slope_cm-1_per_GPa": 3.9, "kinetic_energy_and_motion": "O 78%; bends P₂O₇ groups"}, {"frequency_cm-1": 191, "symmetry": "Ag", "allowed_in": "Raman", "gruneisen_parameter": 0.83, "slope_cm-1_per_GPa": 3.0, "kinetic_energy_and_motion": "O 73%, Mn 23%"}, {"frequency_cm-1": 200, "symmetry": "Ag", "allowed_in": "Raman", "gruneisen_parameter": 1.73, "slope_cm-1_per_GPa": 6.6, "kinetic_energy_and_motion": "O 74%"}, {"frequency_cm-1": 222, "symmetry": "Ag", "allowed_in": "Raman", "gruneisen_parameter": 0.41, "slope_cm-1_per_GPa": 1.7, "kinetic_energy_and_motion": "O 54%, Mn 33%"}, {"frequency_cm-1": 235, "symmetry": "Au", "allowed_in": "infrared", "gruneisen_parameter": 0.85, "slope_cm-1_per_GPa": 3.8, "kinetic_energy_and_motion": "O 47%, Mn 38%"}, {"frequency_cm-1": 262, "symmetry": "Au", "allowed_in": "infrared", "gruneisen_parameter": 0.69, "slope_cm-1_per_GPa": 3.4, "kinetic_energy_and_motion": "O 83%; bends P₂O₇ groups"}, {"frequency_cm-1": 264, "symmetry": "Ag", "allowed_in": "Raman", "gruneisen_parameter": 0.36, "slope_cm-1_per_GPa": 1.8, "kinetic_energy_and_motion": "O 65%, Mn 25%; bends P₂O₇ groups"}, {"frequency_cm-1": 287, "symmetry": "Au", "allowed_in": "infrared", "gruneisen_parameter": 1.13, "slope_cm-1_per_GPa": 6.2, "kinetic_energy_and_motion": "O 56%, Mn 40%; stretches Mn–O"}, {"frequency_cm-1": 291, "symmetry": "Ag", "allowed_in": "Raman", "gruneisen_parameter": 0.75, "slope_cm-1_per_GPa": 4.2, "kinetic_energy_and_motion": "O 61%, Mn 34%"}, {"frequency_cm-1": 331, "symmetry": "Ag", "allowed_in": "Raman", "gruneisen_parameter": 0.61, "slope_cm-1_per_GPa": 3.9, "kinetic_energy_and_motion": "O 89%; bends P₂O₇ groups"}, {"frequency_cm-1": 336, "symmetry": "Au", "allowed_in": "infrared", "gruneisen_parameter": 0.51, "slope_cm-1_per_GPa": 3.3, "kinetic_energy_and_motion": "O 93%; bends P₂O₇ groups"}, {"frequency_cm-1": 345, "symmetry": "Ag", "allowed_in": "Raman", "gruneisen_parameter": 0.77, "slope_cm-1_per_GPa": 5.1, "kinetic_energy_and_motion": "O 91%; bends P₂O₇ groups"}, {"frequency_cm-1": 349, "symmetry": "Au", "allowed_in": "infrared", "gruneisen_parameter": 0.47, "slope_cm-1_per_GPa": 3.1, "kinetic_energy_and_motion": "O 84%; bends P₂O₇ groups"}, {"frequency_cm-1": 355, "symmetry": "Au", "allowed_in": "infrared", "gruneisen_parameter": 0.31, "slope_cm-1_per_GPa": 2.1, "kinetic_energy_and_motion": "O 83%; bends P₂O₇ groups"}, {"frequency_cm-1": 366, "symmetry": "Ag", "allowed_in": "Raman", "gruneisen_parameter": 0.42, "slope_cm-1_per_GPa": 2.9, "kinetic_energy_and_motion": "O 84%, P 16%; bends P₂O₇ groups"}, {"frequency_cm-1": 453, "symmetry": "Au", "allowed_in": "infrared", "gruneisen_parameter": 0.24, "slope_cm-1_per_GPa": 2.0, "kinetic_energy_and_motion": "O 94%; bends P₂O₇ groups"}, {"frequency_cm-1": 456, "symmetry": "Ag", "allowed_in": "Raman", "gruneisen_parameter": 0.2, "slope_cm-1_per_GPa": 1.8, "kinetic_energy_and_motion": "O 94%; bends P₂O₇ groups"}, {"frequency_cm-1": 485, "symmetry": "Ag", "allowed_in": "Raman", "gruneisen_parameter": 0.3, "slope_cm-1_per_GPa": 2.8, "kinetic_energy_and_motion": "O 86%; bends P₂O₇ groups"}, {"frequency_cm-1": 488, "symmetry": "Au", "allowed_in": "infrared", "gruneisen_parameter": 0.35, "slope_cm-1_per_GPa": 3.3, "kinetic_energy_and_motion": "O 83%, P 16%; bends P₂O₇ groups"}, {"frequency_cm-1": 496, "symmetry": "Ag", "allowed_in": "Raman", "gruneisen_parameter": 0.32, "slope_cm-1_per_GPa": 3.0, "kinetic_energy_and_motion": "O 77%, P 23%; bends P₂O₇ groups"}, {"frequency_cm-1": 500, "symmetry": "Au", "allowed_in": "infrared", "gruneisen_parameter": 0.29, "slope_cm-1_per_GPa": 2.8, "kinetic_energy_and_motion": "O 79%, P 21%; bends P₂O₇ groups"}, {"frequency_cm-1": 519, "symmetry": "Ag", "allowed_in": "Raman", "gruneisen_parameter": -0.04, "slope_cm-1_per_GPa": -0.4, "kinetic_energy_and_motion": "O 74%, P 26%; bends P₂O₇ groups"}, {"frequency_cm-1": 528, "symmetry": "Au", "allowed_in": "infrared", "gruneisen_parameter": -0.04, "slope_cm-1_per_GPa": -0.4, "kinetic_energy_and_motion": "O 74%, P 25%; bends P₂O₇ groups"}, {"frequency_cm-1": 552, "symmetry": "Au", "allowed_in": "infrared", "gruneisen_parameter": 0.14, "slope_cm-1_per_GPa": 1.4, "kinetic_energy_and_motion": "O 69%, P 29%; bends P₂O₇ groups"}, {"frequency_cm-1": 559, "symmetry": "Au", "allowed_in": "infrared", "gruneisen_parameter": -0.01, "slope_cm-1_per_GPa": -0.1, "kinetic_energy_and_motion": "O 69%, P 29%; bends P₂O₇ groups"}, {"frequency_cm-1": 560, "symmetry": "Ag", "allowed_in": "Raman", "gruneisen_parameter": 0.23, "slope_cm-1_per_GPa": 2.5, "kinetic_energy_and_motion": "O 62%, P 35%; bends P₂O₇ groups"}, {"frequency_cm-1": 573, "symmetry": "Ag", "allowed_in": "Raman", "gruneisen_parameter": 0.04, "slope_cm-1_per_GPa": 0.5, "kinetic_energy_and_motion": "O 75%, P 22%; bends P₂O₇ groups"}, {"frequency_cm-1": 605, "symmetry": "Au", "allowed_in": "infrared", "gruneisen_parameter": 0.12, "slope_cm-1_per_GPa": 1.4, "kinetic_energy_and_motion": "O 84%, P 16%; bends P₂O₇ groups"}, {"frequency_cm-1": 608, "symmetry": "Ag", "allowed_in": "Raman", "gruneisen_parameter": 0.16, "slope_cm-1_per_GPa": 1.9, "kinetic_energy_and_motion": "O 84%, P 15%; bends P₂O₇ groups"}, {"frequency_cm-1": 741, "symmetry": "Au", "allowed_in": "infrared", "gruneisen_parameter": 0.27, "slope_cm-1_per_GPa": 3.8, "kinetic_energy_and_motion": "O 51%, P 49%; stretches P–O symmetrically"}, {"frequency_cm-1": 752, "symmetry": "Ag", "allowed_in": "Raman", "gruneisen_parameter": 0.14, "slope_cm-1_per_GPa": 2.0, "kinetic_energy_and_motion": "O 56%, P 43%; stretches P–O symmetrically"}, {"frequency_cm-1": 908, "symmetry": "Au", "allowed_in": "infrared", "gruneisen_parameter": 0.34, "slope_cm-1_per_GPa": 6.0, "kinetic_energy_and_motion": "O 77%, P 23%; stretches P–O"}, {"frequency_cm-1": 908, "symmetry": "Ag", "allowed_in": "Raman", "gruneisen_parameter": 0.34, "slope_cm-1_per_GPa": 5.9, "kinetic_energy_and_motion": "O 78%, P 22%; stretches P–O"}, {"frequency_cm-1": 963, "symmetry": "Au", "allowed_in": "infrared", "gruneisen_parameter": 0.27, "slope_cm-1_per_GPa": 5.0, "kinetic_energy_and_motion": "O 79%, P 21%; stretches P–O antisymmetrically"}, {"frequency_cm-1": 973, "symmetry": "Ag", "allowed_in": "Raman", "gruneisen_parameter": 0.25, "slope_cm-1_per_GPa": 4.7, "kinetic_energy_and_motion": "O 91%; stretches P–O"}, {"frequency_cm-1": 996, "symmetry": "Au", "allowed_in": "infrared", "gruneisen_parameter": 0.24, "slope_cm-1_per_GPa": 4.6, "kinetic_energy_and_motion": "O 88%; stretches P–O"}, {"frequency_cm-1": 1016, "symmetry": "Ag", "allowed_in": "Raman", "gruneisen_parameter": 0.27, "slope_cm-1_per_GPa": 5.2, "kinetic_energy_and_motion": "O 66%, P 34%; stretches P–O"}, {"frequency_cm-1": 1039, "symmetry": "Au", "allowed_in": "infrared", "gruneisen_parameter": 0.23, "slope_cm-1_per_GPa": 4.5, "kinetic_energy_and_motion": "O 67%, P 33%; stretches P–O"}, {"frequency_cm-1": 1040, "symmetry": "Ag", "allowed_in": "Raman", "gruneisen_parameter": 0.23, "slope_cm-1_per_GPa": 4.5, "kinetic_energy_and_motion": "O 73%, P 27%; stretches P–O"}, {"frequency_cm-1": 1057, "symmetry": "Au", "allowed_in": "infrared", "gruneisen_parameter": 0.19, "slope_cm-1_per_GPa": 3.8, "kinetic_energy_and_motion": "O 58%, P 42%; stretches P–O antisymmetrically"}, {"frequency_cm-1": 1068, "symmetry": "Ag", "allowed_in": "Raman", "gruneisen_parameter": 0.25, "slope_cm-1_per_GPa": 5.1, "kinetic_energy_and_motion": "O 57%, P 43%; stretches P–O antisymmetrically"}, {"frequency_cm-1": 1131, "symmetry": "Au", "allowed_in": "infrared", "gruneisen_parameter": 0.15, "slope_cm-1_per_GPa": 3.2, "kinetic_energy_and_motion": "O 56%, P 44%; stretches P–O antisymmetrically"}, {"frequency_cm-1": 1132, "symmetry": "Ag", "allowed_in": "Raman", "gruneisen_parameter": 0.16, "slope_cm-1_per_GPa": 3.4, "kinetic_energy_and_motion": "O 57%, P 43%; stretches P–O antisymmetrically"}, {"frequency_cm-1": 1201, "symmetry": "Au", "allowed_in": "infrared", "gruneisen_parameter": 0.01, "slope_cm-1_per_GPa": 0.2, "kinetic_energy_and_motion": "O 57%, P 43%; stretches P–O antisymmetrically"}, {"frequency_cm-1": 1204, "symmetry": "Ag", "allowed_in": "Raman", "gruneisen_parameter": -0.09, "slope_cm-1_per_GPa": -2.0, "kinetic_energy_and_motion": "O 56%, P 44%; stretches P–O antisymmetrically"}], "bulk_modulus_GPa": 52, "percent_change_of_axes_for_1_percent_of_volume": {"a": 0.06, "b": 0.75, "c": 0.25}}, "ground_state": {"method": "r²SCAN+U", "program": "dft", "energy_above_hull_meV_per_atom": 0, "magnetic_order": "antiferromagnetic"}, "notes_on_the_results": {"notes": ["Its harmonic spectrum, by frozen waves, has a mode of 17i cm⁻¹ at q = (1/2, 1/2, 0), so the crystal may distort at 0 K, and all of this is for the undistorted structure."]}, "run_times": {"this_property": ["r²SCAN+U relaxation in a fixed cell, 11 runs (44 atoms, 64 k-points, spin-polarised): from 62 s (4 steps) to 2.7 min (6 steps) on 16 vCPUs (AMD EPYC), summing to 22 min.", "r²SCAN+U finite-difference Γ-point phonons with their ground state, 3 runs (44 atoms, 3×3×3 k-mesh, spin-polarised): 29 to 40 min each on 16 vCPUs, summing to 1.7 h.", "Together these used 33 vCPU-hours."]}}